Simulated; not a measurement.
{"property": "adsorption energy", "adsorbate": "Si2H6", "adsorbate_name": "disilane", "adsorbate_formula": "H6Si2", "surface": "TiN(111), with a full layer of O in the places of the next N", "series": ["Adsorption of Si2H6 on TiN(111), changing how the surface is ended"], "definition": "The energy of the slab with one adsorbate, less those of the relaxed clean slab and the free adsorbate, so that a negative one means binding. It has no zero-point, thermal or spin–orbit term.", "method": "Plane-wave PAW DFT, with a dipole correction and Gaussian smearing of 0.2 eV, extrapolated to none. r²SCAN+rVV10 relaxed the slabs at a cutoff of 570 eV with a shifted 2×2 mesh, and their energies are single points with a shifted 3×3 mesh. rev-vdW-DF2 and vdW-DF2 each relaxed the lowest structure and its references again, with no search of its own (so a looser form may be lower in it) and with the slab scaled to its own lattice, at 510 eV (570 for vdW-DF2). The free adsorbate is in a box, at Γ with 0.01 eV of smearing. The DFT code's cutoffs are the middle of a smooth edge, and its single points have its search for lower electronic states. The slab's runs have no spin.", "slab": "The slab was cut from the bulk crystal, with 7 atomic layers, of which 4 are Ti. The lowest 3 are held at the bulk's places. A held layer of O covers its back. Its cell has 48 Ti, 36 N and 24 O, and one adsorbate on one side, which is 1.08 per nm².", "search": "The learned potential PET-MAD with D3 and another learned potential proposed poses from 240 starts and 48 further moves. DFT took a few steps in 11 trials, and went on to relax 5. The search was for the whole molecule, and didn't look for its reactions, whose products may lie much lower. Starts were put in contact, so a barrier may lie between the gas and a structure here.", "known_errors": "This sort of face wasn't checked against measurements. On others r²SCAN+rVV10 mostly bound small adsorbates too strongly, with mean errors of 23% for atoms, radicals and CO on bare metals, 31% for other molecules there and 41% on bare conducting compounds. Against the RPA on its own structures, on Cu, Ru, Mo and TiN, r²SCAN+rVV10 bound molecules more strongly by 0.42 eV on average (44%, in 38 cases), and atoms and radicals by 0.45 eV (12%, in 17). rev-vdW-DF2 did so by 21% and 13%. In 70 random cases, two searches that were at least as thorough as this one differed by over 0.05 eV in five (by up to 1.2 eV, or about 50%), and in a sixth only one of them found a minimum with the molecule whole. So a lower structure is missed in a few per cent or more. In 25 cases, 1.3 to 2 times the area moved the energy by 0.02 eV on average (1%), and 0.19 at most. On ten metallic faces two more held layers moved CO's and O's energies by 0.06 eV on average (2%), and by 0.13 at most.", "notes": ["The full, ordered layer is an idealised ending."], "adsorption_energy_eV": {"r²SCAN+rVV10": -0.31, "rev-vdW-DF2": -0.28, "vdW-DF2": -0.31}, "agreement": "The 3 functionals agree on the sign. They span 0.03 eV, or 10% of r²SCAN+rVV10's value.", "lower_product_from_another_start": {"about": "So in r²SCAN+rVV10 the whole adsorbate is at best metastable. The barrier to this wasn't calculated and may be high, and other products may lie lower.", "binding": "It is split into 2 × SiH3 (bonded to the surface's O). Within the adsorbate 1 Si–Si bond opened.", "energy_from_the_same_zero_eV": {"r²SCAN+rVV10": -1.67, "rev-vdW-DF2": -1.69, "vdW-DF2": -1.45}}, "in_r²SCAN+rVV10": {"geometry": {"about": "A bond here is a distance within 0.4 Å of the sum of two covalent radii, or 0.3 Å with H.", "binding": "No atom of it is within bonding distance of the surface, and it has no ordinary hydrogen bond.", "pair_that_comes_nearest_to_a_bond_ang": {"adsorbate Si to surface Ti": 4.2}, "height_of_its_lowest_Si_over_the_outermost_O_ang": 3.17, "its_most_changed_bonds_free_and_adsorbed_ang": {"Si–Si": [[2.335, 2.347]], "Si–H": [[1.485, 1.486], [1.485, 1.486], [1.485, 1.485], [1.485, 1.485]]}, "largest_move_in_the_slab_but_for_H_ang": {"O": 0.01}, "shortest_distance_to_its_periodic_images_ang": 6.22}, "parts_of_the_energy_eV": {"straining_the_slab": 0.0, "straining_the_adsorbate": 0.05, "between_its_periodic_images_without_the_slab": 0.0, "joining_the_two_in_those_shapes": -0.36}, "rVV10's_term_within_the_whole_eV": -0.26, "bader_charges_e": {"warning": "Some basins in these runs were ill defined or lay off the nuclei, so these charges are less sure than usual.", "net_on_the_adsorbate's_atoms": 0.02}, "dipole_of_the_free_adsorbate_debye": 0.0, "work_function_clean_and_covered_eV": [5.64, 5.66], "d_band_centre_of_the_clean_site_from_the_fermi_level_eV": {"Ti": 0.69}, "structure": {"about": "In Å, from the slab's nearest atom, with z along the outward normal.", "cell_ang": [[10.347, 0.0, 0.0], [-5.174, 8.961, 0.0], [0.0, 0.0, 30.0]], "adsorbate": ["Si -3.59 0.89 3.17", "H -4.65 1.66 2.47", "H -3.44 -0.42 2.49", "H -4.05 0.64 4.56", "Si -1.57 2.07 3.17", "H -0.51 1.29 2.47", "H -1.11 2.33 4.56", "H -1.72 3.37 2.47"], "nearest_atoms_of_the_slab": ["O 0.00 0.00 0.00", "O -2.59 -1.49 0.00", "O -2.59 4.49 0.00", "O -5.18 2.99 0.00", "O -5.18 0.00 0.00", "O 0.00 2.99 0.00", "O -2.59 1.49 0.01", "Ti -4.31 1.51 -0.93", "Ti -1.72 3.00 -0.93", "Ti 0.86 1.51 -0.92", "Ti -4.30 -1.48 -0.92", "Ti -1.72 0.01 -0.93"]}}, "as_the_other_functionals_relaxed_it": {"rev-vdW-DF2": {"lattice_longer_by_percent": 0.1, "distance_from_its_Si_to_Ti_ang": 4.28}, "vdW-DF2": {"lattice_longer_by_percent": 2.5, "distance_from_its_Si_to_Ti_ang": 4.39, "note": "Relaxed again without the adsorbate, its slab ended 0.02 eV below its first form in this functional, and its energies count from that lower one."}}, "orbital_levels_from_the_vacuum_eV": {"about": "An empty level within 1.2 eV of the vacuum is left out.", "r²SCAN+rVV10": {"free_adsorbate": {"highest_filled": -7.5}}}, "runs_below": "They are those on the slab with its adsorbate, and any that ran out of memory. The references' had like inputs, and are left out with their warnings. The first steps were stopped after six on purpose, which the DFT code can call a failure.", "run_times": ["relaxations with a learned potential, and not DFT (116 atoms): 18 s on one shared H100.", "search for poses with the learned potential PET-MAD-S 1.6.0 and D3 (116 atoms): 1,103 s on 16 vCPUs (AMD EPYC).", "r²SCAN+rVV10 first steps from several poses in the DFT code, 4 runs (116 atoms): 181 to 1,266 s each on 8 vCPUs (AMD EPYC, Intel Xeon).", "r²SCAN+rVV10 relaxation, 3 runs (116 atoms): 94 to 340 s each on 8 vCPUs (AMD EPYC, Intel Xeon).", "run in the DFT code that needed more memory, 2 runs: 558 to 727 s each on 8 vCPUs (AMD EPYC).", "r²SCAN+rVV10 single point (116 atoms): 299 s on 16 vCPUs (AMD EPYC).", "r²SCAN+rVV10 single point, 4 runs (116 atoms): 397 to 880 s each on 8 vCPUs (AMD EPYC, Intel Xeon).", "rev-vdW-DF2 relaxation, 2 runs (116 atoms): 121 to 151 s each on 8 vCPUs (AMD EPYC).", "rev-vdW-DF2 single point, 2 runs (116 atoms): 92 to 185 s each on 8 vCPUs (AMD EPYC).", "vdW-DF2 relaxation, 2 runs (116 atoms): 163 to 492 s each on 8 vCPUs (AMD EPYC).", "vdW-DF2 single point, 2 runs (116 atoms): 122 to 152 s each on 8 vCPUs (AMD EPYC)."]}